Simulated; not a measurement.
{"formula": "Ag2AlF5", "space_group": "Immm", "property": "Seebeck coefficient against doping and temperature", "of": {"carriers": "electrons"}, "method": {"name": "Boltzmann equation at a constant relaxation time, on r²SCAN's bands with spin–orbit coupling", "program": "The DFT code and BoltzTraP2 26.3.1", "known_error": "In our only tests with gaps over 1 eV in r²SCAN, on three oxides and TiCoSb, whose gaps reach 2.2 eV, it fell short of all 14 measured coefficients, typically by a third."}, "notes": ["BoltzTraP2 interpolated the bands from 127 k-points that symmetry leaves distinct, and misses further points near the edges by about 1 meV.", "Each mass is that of one parabolic band with as many electrons and the same conductivity or Seebeck coefficient.", "The values without an axis are for grains of all orientations side by side.", "While one sign of carrier conducts, the coefficient depends on how the relaxation time changes with energy, and not on its length. The second set of values has scattering in proportion to the density of states, which in doped crystals missed measurements by more, nearly always falling short, and sometimes had the wrong sign.", "The highest power factor is sought among the dopings of 10¹⁷ to 10²¹ per cm³ that give the coefficient the carriers' own sign, and leave the Fermi level within 0.5 eV of the gap.", "Doping only moves the Fermi level in the static crystal's bands, which is crude at 10²¹ per cm³. Phonon drag and polarons are left out, and whether the crystal can be so doped or so heated isn't calculated.", "The remaining notes are on the crystal's structure and ground state.", "r²SCAN puts Cu's and Ag's filled d levels too high, so such a compound's gap is typically 1 to 2 eV too narrow, and can close."], "caution": "Some of these results are doubtful; see the notes after them.", "structure": {"cell": {"a": 3.689, "b": 5.639, "c": 9.931}, "sites": [["Ag", "4i", 0, 0, 0.3527], ["Al", "2a", 0, 0, 0], ["F", "2b", 0, 0.5, 0.5], ["F", "8l", 0, 0.2247, 0.128]], "relaxed_in": "r²SCAN", "starting_structure": "a calculated one from the Alexandria database"}, "values": {"net_doping_per_cm3": [1e+18, 1e+19, 1e+20, 1e+21], "seebeck_coefficient_microvolt_per_K": {"300 K": [-424, -231, -79, null], "600 K": [-514, -318, -139, null], "900 K": [-567, -370, -183, null]}, "seebeck_coefficient_with_scattering_by_density_of_states_microvolt_per_K": {"300 K": [-374, -188, -53, null], "600 K": [-466, -271, -102, null], "900 K": [-518, -322, -140, null]}, "seebeck_coefficient_by_axis_microvolt_per_K": {"a": {"300 K": [-424, -231, -78, null], "600 K": [-514, -317, -139, null], "900 K": [-567, -370, -183, null]}, "b": {"300 K": [-424, -231, -78, null], "600 K": [-514, -317, -139, null], "900 K": [-566, -369, -182, null]}, "c": {"300 K": [-424, -232, -79, null], "600 K": [-515, -318, -140, null], "900 K": [-568, -371, -184, null]}}, "conductivity_over_relaxation_time_1e18_per_ohm_m_s": {"300 K": [0.048, 0.48, 4.7, null], "600 K": [0.047, 0.47, 4.6, null], "900 K": [0.046, 0.46, 4.5, null]}, "conductivity_over_relaxation_time_by_axis_1e18_per_ohm_m_s": {"a": {"300 K": [0.054, 0.54, 5.2, null], "600 K": [0.053, 0.53, 5.1, null], "900 K": [0.051, 0.51, 5.0, null]}, "b": {"300 K": [0.054, 0.53, 5.2, null], "600 K": [0.052, 0.52, 5.1, null], "900 K": [0.051, 0.51, 5.0, null]}, "c": {"300 K": [0.038, 0.38, 3.7, null], "600 K": [0.037, 0.37, 3.6, null], "900 K": [0.036, 0.36, 3.6, null]}}, "fermi_level_above_the_conduction_band_bottom_eV": {"300 K": [-0.06, 0.01, 0.13, null], "600 K": [-0.18, -0.05, 0.11, null], "900 K": [-0.32, -0.14, 0.08, null]}, "conductivity_mass_in_electron_masses": {"300 K": [0.58, 0.58, 0.6, null], "600 K": [0.6, 0.6, 0.61, null], "900 K": [0.61, 0.61, 0.62, null]}, "seebeck_mass_in_electron_masses": {"300 K": [0.58, 0.58, 0.59, null], "600 K": [0.59, 0.59, 0.59, null], "900 K": [0.59, 0.59, 0.59, null]}, "highest_power_factor_over_relaxation_time_1e10_W_per_m_K2_s": {"300 K": 3.2, "600 K": 8.9, "900 K": 16}, "doping_at_that_power_factor_per_cm3": {"300 K": 4e+19, "600 K": 1e+20, "900 K": 2e+20}, "seebeck_coefficient_at_that_power_factor_microvolt_per_K": {"300 K": -133, "600 K": -134, "900 K": -135}, "gap_of_these_bands_eV": 1.95}, "ground_state": {"method": "r²SCAN", "program": "dft", "energy_above_hull_meV_per_atom": 0, "magnetic_order": "none"}, "notes_on_the_results": {"notes": ["The bands have a gap of 1.95 eV, against a gap of 2.00 eV without spin–orbit coupling.", "Within 0.3 eV of their bottom, the conduction bands have minima at Γ (one valley).", "A null Seebeck coefficient at one doping is where the Fermi level would lie over 0.5 eV beyond the gap, which wasn't calculated."]}, "run_times": {"this_property": ["r²SCAN+SOC single point with band energies, 2 runs (8 atoms, 96 k-points): 9 s (bands at 77 k-points) and 9 s (bands at 67 k-points) on 16 vCPUs (AMD EPYC).", "r²SCAN+SOC single point with band energies (8 atoms, 96 k-points, bands at 23 k-points): 18 s on 4 vCPUs (AMD EPYC).", "BoltzTraP2, band interpolation and Boltzmann transport (8 atoms, 7 bands, 127 irreducible k-points): 6 s on 4 vCPUs (AMD EPYC).", "BoltzTraP2, band interpolation and search for valleys (8 atoms, 7 bands, 127 irreducible k-points): 3 s on 4 vCPUs (AMD EPYC).", "Together these used 6.6 vCPU-minutes."]}}